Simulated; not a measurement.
{"formula": "TiF4", "space_group": "P-1", "property": "refractive index and optical absorption", "method": {"name": "r²SCAN+rVV10 by independent particles, moved to HSE06's gap, without excitons, local fields, phonons or spin–orbit coupling", "program": "dft", "known_error": "In our tests on 54 crystals with direct gaps over 1.2 eV, it missed the refractive index measured below the gap by 3% on average, while Abbe numbers were about a quarter too high, and absorption near the edge was often only half the measured."}, "notes": ["Local fields would lower the index and the absorption most for light polarised perpendicular to its chains.", "The onsets share the error of HSE06's gap. We have no test on such crystals, and in our tests on other compounds of early transition metals HSE06 was usually wider than the measured gap, mostly an edge of absorption, by 0.4 to 1.0 eV.", "Coordinates of k are in the reciprocal axes of the conventional cell.", "The remaining notes are on the crystal's structure and ground state.", "The gap of a halide in r²SCAN+rVV10 is typically 25 to 35% too narrow, by our tests."], "caution": "The crystal's structure or ground state is in some doubt; see the notes after the results.", "structure": {"cell": {"a": 4.853, "b": 5.368, "c": 5.739, "alpha": 105.66, "beta": 90.09, "gamma": 115.89}, "sites": [["Ti", "2i", 0.2471, 0.493, 0.3168], ["F", "2i", 0.171, 0.7188, 0.6539], ["F", "2i", 0.218, 0.7438, 0.192], ["F", "2i", 0.2835, 0.2518, 0.0626], ["F", "2i", 0.3303, 0.2854, 0.5469]], "relaxed_in": "r²SCAN+rVV10", "starting_structure": "a calculated one from the Alexandria database"}, "values": {"refractive_index_at_long_wavelengths": 1.61, "electronic_permittivity": 2.59, "refractive_index_at_589_nm": 1.63, "refractive_index_at_589_nm_by_polarisation": {"at 45° from a": 1.59, "at 13° from c": 1.61, "at 23° from b": 1.67}, "birefringence_at_long_wavelengths": 0.079, "birefringence_at_589_nm": 0.083, "abbe_number": 48, "onset_of_direct_absorption_at_1_per_μm_eV": 7.37, "onset_above_band_gap_eV": 0.02, "onset_of_direct_absorption_at_10_per_μm_eV": 7.43, "direct_absorption_at_589_nm_per_μm": 0, "efficiency_of_an_ideal_solar_cell_0.5_μm_thick_by_direct_absorption_percent": 0.0}, "ground_state": {"method": "r²SCAN+rVV10", "program": "dft", "energy_above_hull_meV_per_atom": 31, "magnetic_order": "none"}, "notes_on_the_results": {"notes": ["Every transition is moved up by 1.64 eV, which makes the least direct gap 7.37 eV, as in HSE06. That is also its band gap, to within 0.02 eV.", "The transition across r²SCAN+rVV10's least direct gap, at a point near k = (0.18, 0.4, 0.01), is weak: its Kane energy 2|p|²/m is 0.13 eV, as a mean over polarisations. The first transition at that point whose mean Kane energy is 1 eV or more lies 2.95 eV higher. But absorption is strong just above that gap, so the transition across the least direct gap doesn't describe the edge.", "The polarisations' onsets lie close together: their spread, from where one reaches 1 per μm to where all do, is 0.05 eV.", "Up to 14 eV, the mean ε₂, smoothed by 0.1 eV, has peaks of 4.8 at 7.9 eV and 5.2 at 10.4 eV.", "The remaining notes are on the crystal's structure and ground state.", "The crystal lies 31 meV per atom above another structure of this formula, one from our own calculations in space group P-42_1m.", "Another structure of this formula, one from the Materials Project in space group Pnma, lies 22 meV per atom below the crystal."]}, "run_times": {"this_property": ["HSE06 single point with band energies (10 atoms, 48 k-points, bands at 10 k-points): 13 s on 16 vCPUs (AMD EPYC).", "r²SCAN+rVV10 single point with independent-particle optics, 2 runs (10 atoms, 120 k-points): 23 s (1 k-point for the optics, 31 empty bands) and 4.8 min (41 empty bands, k·p interpolation between the k-points) on 4 vCPUs (AMD EPYC).", "Together these used 24 vCPU-minutes."]}}